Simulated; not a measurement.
{"formula": "CaAu6Zn3", "space_group": "P1", "property": "optical response and colour of a metal", "method": {"name": "r²SCAN", "program": "dft", "known_error": "In our tests on 21 metals, its reflectance near 633 nm missed the measured one by 4 percentage points in the median, but by 19 to 28 in copper, TiN and AuAl₂, and in an earlier test by 38 in VN."}, "notes": ["The spectrum is that of independent particles, without local fields or spin–orbit coupling. The free electrons' damping isn't calculated, but taken as 0.1 eV. The transitions between bands are smeared by 0.1 eV, and their lifetimes, which would smooth peaks and dips, are left out.", "A reflectance is a flat surface's at normal incidence, and the colour is that of its mirror reflection in daylight. They and ε are means over polarisations. The film is free-standing and has that mean ε, and the sunlight is AM1.5G. The sphere is far smaller than the wavelength, and a value for a range is a mean over photon energy.", "r²SCAN puts the filled d bands of Au too high, so any transitions from them begin too low, in a true metal by some tenths of an eV.", "The lowest plasmon is taken as the first energy at which ε₁ rises through zero with an ε₂ under 2, or under 5 if that zero is sharp."], "structure": {"cell": {"a": 5.636, "b": 5.691, "c": 7.425, "alpha": 67.7, "beta": 67.75, "gamma": 60.2}, "sites": [["Ca", "1a", 0, 0, 0], ["Au", "1a", 0.0734, 0.5697, 0.7861], ["Au", "1a", 0.3222, 0.8688, 0.401], ["Au", "1a", 0.4047, 0.3255, 0.4038], ["Au", "1a", 0.5691, 0.5681, 0.7884], ["Au", "1a", 0.5682, 0.0733, 0.789], ["Au", "1a", 0.8659, 0.4062, 0.4043], ["Zn", "1a", 0.2985, 0.3016, 0.0993], ["Zn", "1a", 0.6344, 0.6344, 0.097], ["Zn", "1a", 0.8381, 0.8447, 0.4711]], "relaxed_in": "r²SCAN", "starting_structure": "a calculated one from the Alexandria database"}, "values": {"unscreened_plasma_energy_of_free_electrons_eV": 4.63, "least_unscreened_plasma_energy_over_polarisations_eV": 4.48, "polarisation_of_plasmon_and_onset": "none, as they are those of the mean ε", "lowest_plasmon_eV": null, "interband_onset_eV": null, "reflectance_percent": {"450 nm": 58, "550 nm": 70, "633 nm": 77, "650 nm": 78}, "permittivity_at_633_nm": {"ε1": -15, "ε2": 10}, "interband_ε2": {"0.5 eV": 188, "0.75 eV": 82, "1 eV": 46, "1.25 eV": 27, "1.5 eV": 18, "2 eV": 9.5, "3 eV": 6.9, "5 eV": 4.4}, "plasmonic_quality_−ε1/ε2_at_633_nm": 1.5, "colour_CIELAB": {"L*": 87, "a*": 3, "b*": 11, "C*": 12}, "sunlight_absorbed_by_an_opaque_piece_percent": 25, "daylight_through_a_10_nm_film_percent": 39, "width_of_hyperbolic_range_eV": 0.0, "absorption_of_a_small_sphere_in_water_um2_per_um3": {"400 to 700 nm": 27, "700 to 1350 nm": 2.7}, "mean_interband_ε2_from_800_to_2500_nm": 61}, "ground_state": {"method": "r²SCAN", "program": "dft", "energy_above_hull_meV_per_atom": 77, "magnetic_order": "none"}, "notes_on_the_results": {"notes": ["The free electrons' plasma energy is 4.63 eV (4.8 nearly perpendicular to the ab plane, 4.7 at 20° from b and 4.5 at 11° from a). The mean ε₁ first rises through zero at 7.34 eV, but with an ε₂ of 2.9 that is too damped to count as a plasmon. With such a loss a zero counts only if its width is under a fifth of its energy, and this one's width is more than that energy. The mean ε has no plasmon up to 22 eV.", "The mean ε₂ of the transitions between bands is already over 1 at 0.3 eV, the lowest energy that is looked at, so no onset is given.", "At 633 nm, depending on the polarisation, the reflectance runs from 76 to 78%, a contrast of 2 points.", "The absorption of a small sphere of it in water has no strong, clear peak between 0.5 and 5 eV, but rises to 102 μm² per μm³ by 5 eV. The sphere's plasmon needs ε₁ near −3.5 and a small ε₂.", "From 7.18 eV to 7.79 eV, ε₁ is negative for one polarisation and positive for another. But to count as hyperbolic it has to be larger in size than ε₂ in both, and no such range is 0.05 eV wide. Within that stretch it comes nearest at 7.32 eV, where ε is −0.15 + 2.7i nearly perpendicular to the ab plane and 0.07 + 3.0i at 4° from a.", "The remaining notes are on the crystal's structure and ground state.", "The crystal's structure is within 0.1 Å of space group R3."]}, "run_times": {"this_property": ["r²SCAN single point with independent-particle optics (10 atoms, 360 k-points, 180-point k-mesh for the optics, 141 bands, k·p interpolation between the k-points): 57 s on 16 vCPUs (AMD EPYC)."]}}